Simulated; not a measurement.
{"formula": "Dy4Te3S4", "space_group": "C2/m", "property": "dielectric response", "method": {"name": "r²SCAN perturbation theory for the field, and r²SCAN+rVV10 finite displacements for the vibrations, at 0 K", "program": "our DFT code", "known_error": "In our tests against measurements, in r²SCAN, electronic permittivities of main-group and closed-shell compounds were typically 4% too high (65 crystals), but no tested crystal had 4f in the core without being an oxide."}, "notes": ["The indices and the reflectance, at normal incidence, hold well below the gap and above the vibrations, and the polarisability is by Clausius and Mossotti's relation. A single permittivity is a mean over directions, and the single index and the reflectance follow from the mean electronic permittivity. The principal indices are listed lowest first, and the birefringence is their spread.", "Tensors have x along a and y in the plane of a and b, and a Born tensor is that of the atom at its site's listed position, with a row for each direction of the field. An element's sites are numbered in the structure's order.", "The listed frequencies are harmonic, at Γ and transverse, with each degenerate set given once. Stability away from Γ wasn't calculated.", "The values leave out spin–orbit coupling.", "The remaining notes are on the crystal's structure and ground state.", "Dy is calculated as trivalent, with its 4f electrons held in the core, so their moment and levels are left out. Its PAW file is pslibrary's, regenerated with an added f projector that was set by agreement with VASP.", "The gap in r²SCAN+rVV10 is typically 20 to 30% too narrow, by our tests.", "The ground state's values with spin–orbit coupling are our DFT code's without it, plus the changes that VASP finds in r²SCAN, since our DFT code can't add it with our PAW files that hold 4f electrons in the core."], "caution": "Some of these results are doubtful; see the notes after them.", "structure": {"cell": {"a": 6.693, "b": 13.771, "c": 6.68, "beta": 103.2}, "sites": [["Dy", "8j", 0.2394, 0.3394, 0.744], ["Te", "2a", 0, 0, 0], ["Te", "4i", 0.3673, 0, 0.6348], ["S", "4g", 0, 0.2824, 0], ["S", "4h", 0, 0.2113, 0.5]], "relaxed_in": "r²SCAN+rVV10", "starting_structure": "a calculated one from the Materials Project"}, "values": {"static_permittivity": null, "electronic_permittivity": 7.75, "ionic_permittivity": null, "refractive_index": 2.78, "principal_refractive_indices": [2.617, 2.72, 3.001], "birefringence": 0.384, "reflectance_below_the_gap": 0.222, "electronic_polarisability_Å3_per_formula_unit": 49.5, "static_permittivity_tensor": null, "electronic_permittivity_tensor": [[8.39, 0, -0.78], [0, 6.85, 0], [-0.78, 0, 8.02]], "born_charges_e": [{"site": "Dy", "mean": 3.89, "tensor": [[3.83, -0.09, 0.45], [-0.13, 3.78, -0.19], [0.45, -0.17, 4.04]]}, {"site": "Te1", "mean": -2.9, "tensor": [[-3.0, 0, -0.35], [0, -2.66, 0], [-0.35, 0, -3.06]]}, {"site": "Te2", "mean": -0.91, "tensor": [[-0.2, 0, -1.28], [0, -1.68, 0], [-1.27, 0, -0.83]]}, {"site": "S1", "mean": -2.71, "tensor": [[-2.88, 0, 0.27], [0, -2.25, 0], [0.31, 0, -3.01]]}, {"site": "S2", "mean": -2.7, "tensor": [[-3.08, 0, 0.3], [0, -2.3, 0], [0.23, 0, -2.72]]}], "infrared_active_frequencies_cm-1": [6, 70, 73, 81, 81, 94, 132, 135, 146, 208, 222, 230, 246, 252, 326], "permittivity_that_each_adds": null, "other_optical_frequencies_cm-1": [71, 76, 78, 82, 91, 96, 133, 145, 189, 216, 223, 243, 258, 318, 329], "highest_polar_longitudinal_frequency_cm-1": 328}, "ground_state": {"method": "r²SCAN+rVV10", "program": "our DFT code", "energy_above_hull_meV_per_atom": 0, "magnetic_order_without_4f_moments": "none"}, "notes_on_the_results": {"notes": ["The static permittivity is too unsure to count as a result. A polar vibration, at 6 cm⁻¹, is too near zero to tell whether the crystal would distort, since for such a vibration a real frequency under 20 cm⁻¹ can't be told from an imaginary one. As calculated, the static permittivity would be 13.1 along b, and from 18.3 to 382 in the plane of a and c, with a mean of 138. The polar vibrations' mean frequency, weighted by what each adds and taken over inverse squares, is only roughly 6 cm⁻¹.", "The lowest optical vibration's kinetic energy is 93% Te, and the highest one's 98% S.", "The structure's symmetry forbids piezoelectricity."]}, "run_times": {"this_property": ["Our DFT code, r²SCAN+rVV10 finite-difference Γ-point phonons with their ground state (11 atoms, 60 k-points): 5.3 min on 16 vCPUs (AMD EPYC).", "Our DFT code, r²SCAN DFPT permittivity and Born charges with their ground state (11 atoms, 60 k-points, 96-point k-mesh for the field's response in a reduced basis, 1,280-point k-mesh for the sum of the electric susceptibility): 3.3 min on 16 vCPUs (AMD EPYC).", "Together these used 2.3 vCPU-hours."]}}